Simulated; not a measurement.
{"formula": "Ca2Cr(PO4)2·2H2O", "space_group": "P-1", "property": "effective masses", "method": {"name": "r²SCAN+U without spin–orbit coupling or phonons, as the bare bands' conductivity masses, averaged over each edge's carriers at 300 K", "program": "The DFT code and BoltzTraP2 26.3.1"}, "notes": ["A carrier's mass is the harmonic mean over directions.", "The distance to the next band is the least at one k-point, among the states within 0.1 eV of the edge.", "A density-of-states mass is that of one band with both spins which would hold as many carriers.", "The moments are held in their order, which a real crystal may have lost at 300 K. Another order, even of nearly the same energy, can halve or double a heavy mass.", "Values are capped at 50 mₑ. A heavier mass is only rough, and the interpolation's noise can make it far too light.", "These masses can depend strongly on the U, and with the same U two codes differed by a quarter in one of our tests. Real carriers in such a crystal may hop as small polarons, which are left out.", "Coordinates of k are in the reciprocal axes of the conventional cell.", "The remaining notes are on the crystal's structure and ground state.", "In our tests on oxides, the gap in r²SCAN with a U missed measured ones by 0.5 eV on average, and was about as often too wide as too narrow.", "r²SCAN+U can choose the wrong magnetic order, or give one to a crystal that really has none."], "caution": "Some of these results are doubtful; see the notes after them.", "values": {"electron_mass_mₑ": 23, "electron_masses_by_direction_mₑ": {"at 8° from the normal to the bc plane": 14, "at 9° from c": 23, "at 6° from b": "over 50"}, "electron_density_of_states_mass_mₑ": 8.8, "effective_density_of_conduction_states_at_300_K_per_cm3": 6.5e+20, "conduction_bottom_at": "zone-boundary point k = (0.5, 0.5, 0)", "distance_to_the_next_conduction_band_of_its_spin_eV": 0.82, "distance_to_the_conduction_bottom_of_the_other_spin_eV": 0.85, "hole_mass_mₑ": 12, "hole_masses_by_direction_mₑ": {"at 7° from a": 5.0, "at 7° from the normal to the ac plane": 29, "at 8° from the normal to the ab plane": "over 50"}, "hole_density_of_states_mass_mₑ": 7.4, "effective_density_of_valence_states_at_300_K_per_cm3": 5e+20, "valence_top_at": "zone-boundary point k = (0, 0.5, 0)", "distance_to_the_next_valence_band_of_its_spin_eV": 0.84, "distance_to_the_valence_top_of_the_other_spin_eV": 2.55}, "structure": {"cell": {"a": 5.593, "b": 5.831, "c": 6.588, "alpha": 87.63, "beta": 74.4, "gamma": 69.23}, "sites": [["Ca", "2i", 0.327, 0.4016, 0.7656], ["Cr", "1a", 0, 0, 0], ["H", "2i", 0.0844, 0.7223, 0.3289], ["H", "2i", 0.1937, 0.0676, 0.5718], ["P", "2i", 0.3591, 0.2522, 0.2355], ["O", "2i", 0.0675, 0.1528, 0.7094], ["O", "2i", 0.1365, 0.3301, 0.1228], ["O", "2i", 0.3093, 0.4568, 0.4021], ["O", "2i", 0.3833, 0.0059, 0.3323], ["O", "2i", 0.3778, 0.7579, 0.9307]], "relaxed_in": "r²SCAN+U (U = 1 eV on Cr)", "starting_structure": "a calculated one from the Open Quantum Materials Database"}, "ground_state": {"method": "r²SCAN+U", "program": "dft", "energy_above_hull_meV_per_atom": 24, "magnetic_order": "ferromagnetic", "kind_of_order_is_decided_in_this_method": false}, "notes_on_the_results": {"notes": ["Electrons, whose edge lies at the zone-boundary point k = (0.5, 0.5, 0): 14.3 mₑ at 8° from the normal to the bc plane, 22.9 at 9° from c and 55 at 6° from b, with a harmonic mean of 22.8. Their density-of-states mass, that of one band with both spins which would hold as many carriers as all their valleys do, is 8.77 mₑ. At the edge's own wavevector, the next band of its spin lies 2.35 eV higher. Among the states within 0.1 eV of the edge, that vertical distance falls to about 0.82 eV. The other spin's edge lies about 0.85 eV higher.", "Holes, whose edge lies at the zone-boundary point k = (0, 0.5, 0): 5.04 mₑ at 7° from a, 29.1 at 7° from the normal to the ac plane and 130 at 8° from the normal to the ab plane, with a harmonic mean of 12.5. Their density-of-states mass, that of one band with both spins which would hold as many carriers as all their valleys do, is 7.38 mₑ. At the edge's own wavevector, the next band of its spin lies 1.04 eV lower. Among the states within 0.1 eV of the edge, that vertical distance falls to about 0.84 eV. The other spin's edge lies about 2.55 eV lower.", "HSE06 puts the conduction bottom at Γ, so the electrons' masses may differ from these.", "The gap of these bands, 2.44 eV, is well under HSE06's, 4.37, but HSE06 can overstate the gaps of such compounds, so either may be the nearer.", "The remaining notes are on the crystal's structure and ground state.", "The magnetic order is undecided, since the lowest states are too close to rank with confidence."], "on_the_method": {"known_error": "We have no test on magnets or on bands as narrow as its electrons' and holes', whose masses depend strongly on the functional and the U, and whose real carriers often hop as small polarons."}}, "run_times": {"this_property": ["r²SCAN+U single point with band energies, 4 runs (19 atoms, 288 k-points, spin-polarised): from 20 s (bands at 320 k-points) to 85 s (bands at 141 k-points) on 16 vCPUs, summing to 3.6 min.", "BoltzTraP2, band interpolation and Boltzmann transport (19 atoms, 2 bands, 284 irreducible k-points): 4 s on 4 vCPUs (AMD EPYC).", "Together these used 57 vCPU-minutes."]}}